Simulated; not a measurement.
{"formula": "Tl3AsPo3", "space_group": "R3m", "property": "relaxed structure and formation energy", "method": {"name": "r²SCAN+rVV10", "program": "our DFT code", "known_error": "On compounds with a large volume per atom in our tests, it missed measured formation enthalpies by 0.06 eV per atom and volumes by 1.7% on average."}, "notes": ["A learned potential took the relaxation's first steps, and DFT finished it. No distortion of lower symmetry was looked for, except any that an order of spins or orbitals brings, so the crystal may be unstable against one.", "The values with spin–orbit coupling rest on a further run, with no atom moved. All the others leave it out. In our tests on six compounds, our DFT code and VASP differed by 0.01 eV per atom on average in the coupling's effect on the formation energy.", "The hull is built from a list of measured and predicted phases of these elements, in the same method. Most of those were relaxed by a learned potential and then loosely by DFT, which in a few left the potential's cell as it was.", "Without spin–orbit coupling, which lowers free atoms of Tl, Pb, Bi and Po, the cohesive energy is too high.", "The density takes Po's mass number as 209.", "Our list of phases has no other structure of this formula, so none was compared.", "Nearly all the compounds of Po from which the hull is built are copies of like elements' compounds, so a missing competing phase is likelier than usual.", "Polonium has no stable isotope, so this crystal is radioactive."], "caution": "Some of these results are doubtful; see the notes after them.", "values": {"formation_energy_eV_per_atom": -0.117, "energy_above_hull_meV_per_atom": 64, "cohesive_energy_eV_per_atom": 2.61, "band_gap_eV": 0.0, "states_at_fermi_level_per_eV_per_atom": 0.04, "unenhanced_sommerfeld_coefficient_mJ_per_K2_per_mol_of_atoms": 0.09, "density_g_per_cm3": 8.94, "volume_Å3_per_atom": 34.87, "magnetic_order": "none", "formation_energy_with_spin_orbit_eV_per_atom": -0.06, "band_gap_with_spin_orbit_eV": 0.0, "states_at_fermi_level_with_spin_orbit_per_eV_per_atom": 0.07, "dimensions_of_bonding": 3, "is_polar": true, "nearest_neighbours_Å": {"As–Po": 2.72, "Tl–Po": 3.43}, "neighbours": {"Tl": "5 Po (1 at 3.43, 2 at 3.46 and 2 at 3.63 Å)", "As": "3 Po at 2.72 Å [AsPo₃ trigonal pyramid]", "Po": "1 As at 2.72 Å and 5 Tl (1 at 3.43, 2 at 3.46 and 2 at 3.63 Å)"}, "lowest_mixture_of_other_formulas": [{"formula": "TlPo", "space_group": "I4/mcm", "share_of_atoms": 0.857, "formation_energy_eV_per_atom": -0.211, "structure_is_by_analogy": true}, {"formula": "As", "share_of_atoms": 0.143}], "energy_above_that_mixture_meV_per_atom": 64}, "structure": {"cell": {"a": 10.772, "c": 7.288}, "sites": [["Tl", "9b", 0.1307, 0.8693, 0], ["As", "3a", 0, 0, 0.644], ["Po", "9b", 0.1293, 0.8707, 0.4712]], "relaxed_in": "r²SCAN+rVV10", "before_relaxation": {"source": "a guess, made by putting other elements into another crystal's structure, with its cell estimated from like compounds, by learned potentials and a fit to DFT's volumes", "space_group": "R3m", "cell": {"a": 11.089, "c": 7.384}, "sites": [["Tl", "9b", 0.1382, 0.8618, 0], ["As", "3a", 0, 0, 0.6433], ["Po", "9b", 0.127, 0.873, 0.4753]]}}, "notes_on_the_results": {"notes": ["The states at the Fermi level are averaged over about 0.1 eV. Its bands overlap so little that this average may be what gives it most of them, so they and the Sommerfeld coefficient are only rough.", "The formation energy is relative to hcp Tl, grey As and simple cubic Po.", "The relaxed crystal is itself among the listed phases, one built by analogy with a form of Tl₃AsSe₃.", "No moments survive from a start with parallel spins.", "It has no gap, as the valence and conduction bands overlap, by at least 0.05 eV.", "With spin–orbit coupling it has no gap, as the valence and conduction bands overlap by at least 0.06 eV. Without it there is none, as they overlap by at least 0.05 eV. The two overlaps come from different k-points, so a change in them needn't all be the coupling's.", "Its bands, in r²SCAN+rVV10, touch or overlap only slightly, and that functional can close a real gap."]}, "run_times": {"relaxation_and_ground_state": ["The learned potential PET-MAD, first guess at the structure, which DFT may not use (7 atoms): 21 s on 4 vCPUs (Intel Xeon).", "Our DFT code, r²SCAN+rVV10 single point (7 atoms, 32 k-points, spin-polarised): 64 s on 4 vCPUs (Intel Xeon).", "Our DFT code, r²SCAN+rVV10 relaxation (7 atoms, 80 k-points, 19 steps): 11 min on 4 vCPUs (Intel Xeon).", "Our DFT code, r²SCAN+rVV10 relaxation, 2 runs (7 atoms): 50 s (448 k-points, 7 steps) and 2.2 min (180 k-points, 11 steps) on 16 vCPUs.", "Our DFT code, r²SCAN+rVV10 single point with band energies, 2 runs (7 atoms, 6×6×6 k-mesh): 12 s (bands at 117 k-points) and 57 s (bands at 366 k-points) on 16 vCPUs.", "Our DFT code, r²SCAN+rVV10 single point with band energies, 2 runs (7 atoms, 6×6×6 k-mesh): 54 s (bands at 18 k-points) and 70 s (bands at 31 k-points) on 4 vCPUs (Intel Xeon).", "Our DFT code, r²SCAN+rVV10 single point with density of states (7 atoms, 100 k-points, 800-point k-mesh for the density of states): 25 s on 16 vCPUs (Intel Xeon).", "Our DFT code, r²SCAN+rVV10+SOC single point with density of states (7 atoms, 100 k-points, 800-point k-mesh for the density of states): 2.6 min on 16 vCPUs (Intel Xeon).", "Our DFT code, r²SCAN+rVV10+SOC single point with band energies (7 atoms, 100 k-points, bands at 12 k-points): 49 s on 16 vCPUs (Intel Xeon).", "Together these used 3.1 vCPU-hours."]}}